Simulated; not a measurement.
{"formula": "Sr4Ta2O9", "space_group": "P6_3/m", "property": "Seebeck coefficient against doping and temperature", "of": {"carriers": "electrons"}, "method": {"name": "Boltzmann equation at a constant relaxation time, on HSE06's bands with spin–orbit coupling, as our own script fitted them to its levels and r²SCAN's", "program": "The DFT code and BoltzTraP2 26.3.1", "known_error": "In our only tests with gaps over 1 eV in r²SCAN, on three oxides and TiCoSb, whose gaps reach 2.2 eV, it fell short of all 14 measured coefficients, typically by a third. Our checks add no k-points between the lines that a note describes, so a value can occasionally be off by several times what they show, above all where many bands cross near an edge, as in a supercell."}, "notes": ["Each mass is that of one parabolic band with as many electrons and the same conductivity or Seebeck coefficient.", "The values without an axis are for grains of all orientations side by side.", "While one sign of carrier conducts, the coefficient depends on how the relaxation time changes with energy, and not on its length. The second set of values has scattering in proportion to the density of states, which in doped crystals missed measurements by more, nearly always falling short, and sometimes had the wrong sign.", "The highest power factor is sought among the dopings of 10¹⁷ to 10²¹ per cm³ that give the coefficient the carriers' own sign, and leave the Fermi level within 0.5 eV of the gap.", "Doping only moves the Fermi level in the static crystal's bands, which is crude at 10²¹ per cm³. Phonon drag and polarons are left out, and whether the crystal can be so doped or so heated isn't calculated.", "The remaining notes are on the crystal's structure and ground state.", "In a wide-gap oxide of Ti, V, Nb, Ta, Mo or W, the gap in r²SCAN is typically 0 to 15% below the measured edge of absorption, by our tests."], "values": {"net_doping_per_cm3": [1e+18, 1e+19, 1e+20, 1e+21], "seebeck_coefficient_microvolt_per_K": {"300 K": [-466, -272, -107, -27], "600 K": [-572, -375, -191, -66], "900 K": [-646, -448, -257, -101]}, "seebeck_coefficient_with_scattering_by_density_of_states_microvolt_per_K": {"300 K": [-408, -214, -48, 45], "600 K": [-500, -302, -114, 27], "900 K": [-570, -372, -179, -22]}, "seebeck_coefficient_by_axis_microvolt_per_K": {"a": {"300 K": [-470, -276, -112, -31], "600 K": [-578, -381, -197, -67], "900 K": [-650, -452, -260, -99]}, "c": {"300 K": [-453, -258, null, null], "600 K": [null, null, null, null], "900 K": [null, null, null, null]}}, "conductivity_over_relaxation_time_1e18_per_ohm_m_s": {"300 K": [0.03, 0.3, 2.5, 9.3], "600 K": [0.02, 0.2, 1.7, 7.8], "900 K": [0.012, 0.12, 1.1, 6.3]}, "conductivity_over_relaxation_time_by_axis_1e18_per_ohm_m_s": {"a": {"300 K": [0.035, 0.34, 2.9, 12], "600 K": [0.024, 0.24, 2.1, 10], "900 K": [0.015, 0.15, 1.4, 8.0]}, "c": {"300 K": [0.021, 0.21, null, null], "600 K": [null, null, null, null], "900 K": [null, null, null, null]}}, "fermi_level_above_the_conduction_band_bottom_eV": {"300 K": [-0.08, -0.01, 0.08, 0.24], "600 K": [-0.23, -0.1, 0.03, 0.21], "900 K": [-0.42, -0.24, -0.05, 0.17]}, "conductivity_mass_in_electron_masses": {"300 K": [0.93, 0.95, 1.1, 3.0], "600 K": [1.4, 1.4, 1.6, 3.6], "900 K": [2.3, 2.4, 2.6, 4.5]}, "seebeck_mass_in_electron_masses": {"300 K": [0.81, 0.81, 0.84, 0.91], "600 K": [0.92, 0.92, 0.96, 1.1], "900 K": [1.1, 1.1, 1.1, 1.2]}, "highest_power_factor_over_relaxation_time_1e10_W_per_m_K2_s": {"300 K": 3.0, "600 K": 6.4, "900 K": 8.6}, "doping_at_that_power_factor_per_cm3": {"300 K": 5e+19, "600 K": 1e+20, "900 K": 3e+20}, "seebeck_coefficient_at_that_power_factor_microvolt_per_K": {"300 K": -152, "600 K": -167, "900 K": -177}, "gap_of_these_bands_eV": 5.88}, "structure": {"cell": {"a": 5.886, "c": 15.69}, "sites": [["Sr", "2a", 0, 0, 0.25], ["Sr", "2b", 0, 0, 0], ["Sr", "4f", "1/3", "2/3", 0.1374], ["Ta", "4f", "1/3", "2/3", 0.6548], ["O", "6h", 0.4496, 0.04, 0.25], ["O", "12i", 0.0823, 0.3505, 0.6029]], "relaxed_in": "r²SCAN", "starting_structure": "a calculated one from the Materials Project"}, "ground_state": {"method": "r²SCAN", "program": "dft", "energy_above_hull_meV_per_atom": 7, "magnetic_order": "none"}, "notes_on_the_results": {"notes": ["The bands are r²SCAN's, corrected by a fit to HSE06's own levels at 35 k-points. Near the edges the fit misses a point that is left out of it by about 5 meV, on average.", "The bands have a gap of 5.88 eV, against a gap of 4.85 eV in r²SCAN with spin–orbit coupling.", "The sums count the calculated bands' states within 1.2 eV of the band edges, with BoltzTraP2's limit on the Fermi function's argument (fd._FD_XMAX) set to 60. For the second set, our script finds the mean squared velocity at each energy in bins of 0.005 meV, on up to eight randomly shifted k-meshes.", "BoltzTraP2 interpolated the bands from 635 k-points that symmetry leaves distinct, and misses further points near the edges by about 3 meV. The crystal's lattice planes lie up to 15.7 Å apart, so each k-point near a band edge was put on a line of 16 across the zone, at right angles to those planes. As a check, the sums were repeated with lines of half as many, and with a Fourier series that is smoother from one line to the next, each time with other random shifts. That changes the given tables of Seebeck coefficients and conductivities by 5% or less, with a coefficient's size taken as at least 86 μV/K and at most 500. Any that it changes by over 5%, or doesn't give, is null, as is an axis's coefficient wherever its conductivity is. So is any mass or power factor that rests on one, or itself changes by over 10%, or whose best doping isn't settled.", "The remaining notes are on the crystal's structure and ground state.", "The crystal's relaxation began in space group P-1 with 30 atoms in the primitive cell, and ended within 0.03 Å of the higher symmetry of space group P6_3/m.", "The crystal lies 7 meV per atom above another structure of this formula, one from Alexandria in space group P2_1/c."]}, "run_times": {"this_property": ["r²SCAN+SOC single point with band energies, 4 runs (30 atoms, 24 k-points): from 21 s (bands at 20 k-points) to 2.5 min (bands at 61 k-points) on 16 vCPUs, summing to 5.6 min.", "Gaussian-process model of a hybrid's correction to the bands, 3 runs: 1 to 2 s each on 4 vCPUs (AMD EPYC), summing to 4 s.", "HSE06+SOC single point with band energies, 5 runs (30 atoms, 9 k-points, bands at 6 k-points, light settings): 1.9 to 4.6 min each on 32 vCPUs (Intel Xeon), summing to 17 min.", "r²SCAN+SOC single point with band energies, 9 runs (30 atoms, 24 k-points): from 62 s to 3.5 min (both of those: bands at 60 k-points) on 16 vCPUs (Intel Xeon), summing to 17 min.", "BoltzTraP2, band interpolation and Boltzmann transport, 3 runs (30 atoms, 33 bands): from 24 s (319 irreducible k-points) to 89 s (635 irreducible k-points) on 4 vCPUs (AMD EPYC), summing to 3.0 min.", "Together these used 15 vCPU-hours."]}}